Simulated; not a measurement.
{"material": "amorphous SiO₂/largely crystalline HfO₂ with an oxide layer of 75% Ra and 25% Dy", "family": "dipole layers between amorphous silica and largely crystalline hafnia", "design": {"dopant": "Ra", "codopant": "Dy", "share": 25}, "added_cations_1e14_per_cm2": {"Dy": 1.81, "Ra": 5.44}, "method": "Learned potentials made this structure. NEP89 quenched the two films, and PET-MAD relaxed them, and then, with every mass set to 25 u, melted the middle of the stack at 5000 K, held it at 3200 K for 4.5 ps, cooled it to 1400 K in 9 ps and then to 100 K, and relaxed it. r²SCAN in our DFT code at 500 eV (PAW, Γ point, dipole correction) then relaxed it for up to 12 steps, towards 0.12 eV/Å. Atoms tagged 0 stayed where the potentials put them, and those tagged 2 moved as one body. The undoped stacks' and crystalline oxides' values were calculated beforehand in our DFT code, with the same PAW files. A threshold shift is the vacuum step of a blank, which is the same stack with a layer of HfO₂, less this stack's. The learned potential is poor for open 4f shells, so it melted Y in place of Dy, and only the DFT relaxation tells the two apart. There Dy is trivalent, with its 4f electrons held in the core, so their levels are left out of the gap.", "check_against_measurements": "This method missed its check: for six elements, differences between mean shifts were 0.32 V off, where 0.25 was allowed and predicting no change gives 0.44. That supports a large change's direction, and not its size. The other quantities are unchecked. Measured with Dy alone, in other stacks: about −0.25 V from a 1 nm cap, of which an unknown share reached the interface (Van Elshocht et al., Journal of Vacuum Science and Technology B 27, 209, 2009). No measured shift was compared for Ra.", "limits": "There is no silicon channel, gate metal or fixed charge, and the layer was put at the interface by hand. The potentials have no explicit long-range electrostatics. PET-MAD's energies favour large dipoles more than r²SCAN's do, so it probably exaggerates differences between layers. The slab's free faces can set its gap. The melt's height is fixed by an assumed volume for each oxide, which the added thickness mostly repeats.", "note": "This is one small glass. Its step scatters from glass to glass by 0.6 to 1.2 V, depending on the layer, so only the mean of many is a prediction. A state's shares are as our DFT code divides it among the atoms, and another division would give other shares.", "caution": "Some of these results are doubtful; see the notes after them.", "zero_of_the_shifts": "The blank only adds HfO₂ to HfO₂, which should shift nothing, yet its vacuum step lies 0.26 ± 0.05 V from that of the stack with no layer, for an unknown cause. So the zero of these shifts is unsure by about that much, and those from the blank were mostly more negative than the measured ones.", "threshold_shift_of_all_cells_V": {"mean": -1.025, "standard_error": 0.08, "cells": 124, "mean_from_the_stack_with_no_layer": -0.768}, "r2SCAN": {"vacuum_step_hafnia_less_silica_eV": -0.432, "slab_gap_eV": 3.871, "highest_filled_state_shares": {"Si": 0.0, "O": 0.93, "Hf": 0.03, "Dy": 0.0, "Ra": 0.04}, "lowest_empty_state_shares": {"Si": 0.06, "O": 0.58, "Hf": 0.04, "Dy": 0.11, "Ra": 0.22}, "threshold_shift_V": -0.816, "largest_force_left_eV_per_angstrom": 0.356, "dopants": {"Dy": {"effective_coordination_number": 4.56, "oxygen_bond_angstrom": 2.217, "share_of_its_oxygens_on_Si": 0.67, "share_of_its_oxygens_on_Hf": 0.22}, "Ra": {"effective_coordination_number": 6.31, "oxygen_bond_angstrom": 2.796, "share_of_its_oxygens_on_Si": 0.27, "share_of_its_oxygens_on_Hf": 0.8}}, "Si_O_Si_bridges": 45, "oxygens_on_one_Si": 7, "O_O_bonds": 0}, "structure_from_the_learned_potentials": {"cell_angstrom": [10.5, 10.5, 30.0], "elements": "Si O O O O O O Si O Si O O Si O Si Si O O O O O O O Si O Si Si Si O Si O O Si O Si O O O Si Si O O O O O O Si Si O O O O O O Si Si O O O O O Si Si O O O O Si O Si O Si Hf O O Hf O O Hf Hf Hf O O Hf O O Hf O O O O O O Hf Hf O O Hf O O O O O O O O Hf O O Hf O O Hf Hf O O Hf O O O O O O Hf O Hf O O O Hf O O O Hf Hf Hf Hf O O O O O Hf Hf Dy O O Ra Ra O Ra O O Ra O Ra O Ra Dy O O", "tags": "11101010101011101001100101010110001111101001011000011100110100110100000121111222111222112121221211121112111222122122121122212111121221212121222211111111111111111", "positions_angstrom": [[8.144, 2.908, 13.723], [2.514, 10.459, 11.316], [2.039, 2.612, 11.841], [4.388, 4.452, 6.246], [2.476, 7.634, 11.766], [7.135, 4.186, 6.179], [1.889, 9.752, 13.766], [8.097, 5.47, 6.555], [9.724, 2.48, 13.816], [2.338, 1.19, 5.99], [6.391, 1.472, 10.004], [5.652, 2.505, 7.624], [5.434, 7.216, 9.84], [6.916, 6.562, 10.041], [8.971, 4.937, 11.772], [0.326, 8.301, 8.616], [6.129, 10.499, 12.206], [5.387, 7.601, 8.224], [7.51, 8.94, 7.157], [1.679, 1.962, 15.216], [6.608, 8.503, 13.638], [2.685, 3.723, 7.958], [7.8, 0.941, 7.748], [1.218, 3.734, 10.829], [9.202, 10.196, 5.602], [6.132, 1.478, 11.604], [0.176, 9.542, 5.933], [2.944, 6.066, 11.459], [9.549, 5.746, 5.854], [3.106, 1.47, 11.229], [8.054, 8.832, 11.486], [5.148, 8.707, 5.962], [6.307, 1.23, 8.395], [0.181, 9.492, 7.547], [1.732, 8.979, 11.236], [7.152, 2.332, 12.506], [9.541, 8.053, 9.563], [4.251, 6.262, 10.455], [7.366, 5.214, 9.279], [5.132, 10.328, 6.218], [8.306, 4.508, 13.188], [1.743, 5.409, 6.018], [5.978, 4.854, 8.46], [2.837, 5.297, 12.87], [0.517, 6.892, 7.825], [3.411, 1.829, 9.695], [7.539, 9.532, 14.67], [0.481, 6.482, 6.251], [0.49, 7.967, 5.466], [2.345, 2.781, 5.533], [3.814, 0.568, 5.673], [5.501, 8.413, 10.965], [1.547, 8.728, 9.62], [1.984, 5.101, 10.479], [2.765, 4.144, 6.388], [6.256, 7.944, 6.893], [8.09, 4.402, 10.51], [8.557, 10.377, 13.805], [8.501, 5.274, 8.13], [4.531, 1.834, 11.938], [6.557, 0.323, 5.555], [7.849, 10.387, 6.486], [6.57, 8.963, 12.056], [0.158, 8.921, 11.802], [1.267, 0.123, 5.361], [0.943, 2.77, 9.571], [5.297, 0.058, 7.844], [2.272, 2.344, 8.704], [1.971, 1.234, 7.574], [5.749, 4.013, 7.07], [7.004, 6.656, 6.275], [9.397, 8.05, 11.162], [10.008, 2.241, 24.204], [4.598, 0.814, 20.439], [9.749, 5.142, 19.717], [3.257, 7.442, 18.945], [4.692, 3.451, 20.108], [3.61, 3.99, 24.63], [2.168, 7.488, 23.109], [4.759, 5.738, 24.197], [6.123, 5.496, 20.452], [7.236, 3.849, 20.978], [7.136, 2.85, 18.44], [10.006, 5.74, 24.212], [6.008, 5.739, 22.612], [6.05, 0.488, 24.578], [3.105, 2.201, 20.579], [1.961, 3.935, 20.911], [8.859, 7.491, 24.639], [6.416, 10.344, 15.545], [8.862, 0.497, 24.639], [3.653, 7.067, 17.018], [8.86, 3.989, 24.634], [4.757, 9.235, 24.202], [1.064, 9.267, 20.452], [0.758, 9.233, 22.627], [8.569, 0.728, 17.193], [1.375, 1.098, 17.033], [2.696, 1.692, 18.674], [0.801, 3.992, 24.577], [7.102, 7.399, 20.911], [2.503, 9.321, 19.061], [1.812, 6.0, 18.722], [3.286, 9.237, 22.815], [10.249, 7.625, 20.576], [7.148, 5.841, 18.764], [6.84, 1.597, 16.871], [8.537, 2.241, 22.815], [0.802, 0.49, 24.577], [7.423, 7.49, 23.105], [10.444, 10.163, 19.04], [3.61, 7.488, 24.629], [10.009, 9.239, 24.214], [0.951, 5.781, 20.488], [8.536, 9.242, 22.828], [3.282, 5.738, 22.814], [9.319, 9.441, 17.465], [0.765, 2.239, 22.621], [7.853, 8.833, 18.908], [7.409, 0.582, 20.969], [0.756, 5.743, 22.625], [3.289, 2.237, 22.82], [6.051, 3.995, 24.577], [6.265, 2.155, 20.13], [3.611, 0.486, 24.633], [6.47, 9.407, 20.24], [0.912, 5.128, 15.373], [4.474, 6.034, 19.616], [0.305, 10.092, 16.182], [7.424, 0.491, 23.111], [2.218, 7.48, 20.93], [8.535, 5.741, 22.824], [6.05, 7.485, 24.573], [8.752, 6.962, 19.434], [7.421, 3.991, 23.105], [4.154, 0.19, 18.342], [4.757, 2.238, 24.21], [4.974, 8.761, 19.031], [6.011, 2.245, 22.627], [0.414, 2.66, 17.741], [0.8, 7.49, 24.587], [6.011, 9.234, 22.62], [2.172, 3.988, 23.104], [2.174, 0.487, 23.106], [1.246, 3.786, 13.907], [8.336, 8.602, 15.742], [6.221, 0.426, 18.644], [3.5, 4.192, 17.6], [6.167, 7.52, 16.852], [4.804, 1.754, 16.973], [9.432, 4.565, 16.876], [7.417, 2.78, 15.169], [1.864, 0.593, 21.044], [4.044, 0.569, 14.497], [9.348, 6.519, 11.744], [1.754, 7.654, 15.282], [9.63, 7.352, 17.715], [9.781, 2.223, 20.115], [0.133, 0.347, 14.072], [10.436, 4.131, 11.747], [3.035, 10.315, 16.724]]}, "structure_after_r2SCAN": {"cell_angstrom": [10.5, 10.5, 30.0], "elements": "Si O O O O O O Si O Si O O Si O Si Si O O O O O O O Si O Si Si Si O Si O O Si O Si O O O Si Si O O O O O O Si Si O O O O O O Si Si O O O O O Si Si O O O O Si O Si O Si Hf O O Hf O O Hf Hf Hf O O Hf O O Hf O O O O O O Hf Hf O O Hf O O O O O O O O Hf O O Hf O O Hf Hf O O Hf O O O O O O Hf O Hf O O O Hf O O O Hf Hf Hf Hf O O O O O Hf Hf Dy O O Ra Ra O Ra O O Ra O Ra O Ra Dy O O", "tags": "11101010101011101001100101010110001111101001011000011100110100110100000121111222111222112121221211121112111222122122121122212111121221212121222211111111111111111", "positions_angstrom": [[8.083, 2.794, 13.64], [2.578, 10.461, 11.176], [2.027, 2.571, 11.754], [4.388, 4.452, 6.246], [2.337, 7.448, 11.668], [7.135, 4.186, 6.179], [1.754, 9.41, 13.122], [8.097, 5.47, 6.555], [9.587, 2.182, 13.675], [2.338, 1.19, 5.99], [6.386, 1.457, 9.986], [5.652, 2.505, 7.624], [5.348, 7.135, 9.802], [6.845, 6.515, 10.06], [8.946, 4.867, 11.743], [0.326, 8.301, 8.616], [6.044, 10.423, 12.11], [5.387, 7.601, 8.224], [7.51, 8.94, 7.157], [1.49, 1.374, 14.93], [6.348, 8.296, 13.448], [2.685, 3.723, 7.958], [7.8, 0.941, 7.748], [1.174, 3.678, 10.789], [9.202, 10.196, 5.602], [6.071, 1.42, 11.57], [0.176, 9.542, 5.933], [2.886, 5.949, 11.364], [9.549, 5.746, 5.854], [3.123, 1.448, 11.154], [7.858, 8.705, 11.282], [5.148, 8.707, 5.962], [6.307, 1.23, 8.395], [0.181, 9.492, 7.547], [1.64, 8.955, 11.474], [7.106, 2.266, 12.438], [9.448, 7.98, 9.436], [4.193, 6.135, 10.35], [7.358, 5.203, 9.283], [5.132, 10.328, 6.218], [8.318, 4.405, 13.175], [1.743, 5.409, 6.018], [5.978, 4.854, 8.46], [2.866, 5.152, 12.761], [0.517, 6.892, 7.825], [3.466, 1.91, 9.654], [7.303, 9.239, 14.519], [0.481, 6.482, 6.251], [0.49, 7.967, 5.466], [2.345, 2.781, 5.533], [3.814, 0.568, 5.673], [5.299, 8.364, 10.869], [1.418, 8.737, 9.733], [1.892, 5.038, 10.38], [2.765, 4.144, 6.388], [6.256, 7.944, 6.893], [8.049, 4.34, 10.488], [8.375, 10.013, 13.656], [8.501, 5.274, 8.13], [4.515, 1.845, 11.924], [6.557, 0.323, 5.555], [7.849, 10.387, 6.486], [6.416, 8.871, 11.917], [-0.089, 8.885, 11.737], [1.267, 0.123, 5.361], [0.907, 2.712, 9.523], [5.297, 0.058, 7.844], [2.272, 2.344, 8.704], [1.971, 1.234, 7.574], [5.749, 4.013, 7.07], [7.004, 6.656, 6.275], [9.254, 7.986, 11.03], [10.022, 1.844, 23.862], [4.664, 0.392, 20.08], [9.811, 4.777, 19.467], [3.386, 7.039, 18.44], [4.779, 3.057, 19.821], [3.624, 3.592, 24.289], [2.181, 7.091, 22.767], [4.772, 5.34, 23.855], [6.076, 5.041, 20.106], [7.284, 3.458, 20.669], [7.377, 2.414, 18.206], [10.02, 5.343, 23.871], [6.022, 5.342, 22.27], [6.064, 0.09, 24.236], [3.189, 1.802, 20.219], [2.008, 3.542, 20.541], [8.872, 7.094, 24.297], [6.243, 10.159, 15.31], [8.875, 0.1, 24.297], [3.729, 6.652, 16.544], [8.873, 3.591, 24.292], [4.771, 8.838, 23.861], [1.175, 8.874, 20.062], [0.771, 8.836, 22.285], [8.612, 0.266, 16.642], [1.254, 0.431, 16.921], [2.727, 1.217, 18.38], [0.815, 3.594, 24.235], [7.087, 6.988, 20.576], [2.662, 8.921, 18.778], [1.8, 5.733, 18.338], [3.299, 8.84, 22.473], [10.339, 7.285, 20.157], [7.205, 5.374, 18.501], [6.878, 1.254, 16.629], [8.551, 1.844, 22.473], [0.815, 0.093, 24.235], [7.437, 7.093, 22.764], [10.677, 9.813, 18.452], [3.624, 7.091, 24.288], [10.022, 8.842, 23.872], [1.049, 5.432, 20.128], [8.55, 8.845, 22.486], [3.296, 5.341, 22.472], [9.256, 8.939, 17.071], [0.778, 1.842, 22.28], [8.071, 8.55, 18.756], [7.451, 0.18, 20.655], [0.77, 5.346, 22.284], [3.302, 1.84, 22.479], [6.065, 3.598, 24.236], [6.35, 1.75, 19.832], [3.624, 0.089, 24.292], [6.5, 9.007, 19.862], [1.142, 4.571, 15.335], [4.494, 5.594, 19.156], [0.282, 9.411, 15.757], [7.438, 0.094, 22.769], [2.288, 7.113, 20.612], [8.549, 5.344, 22.482], [6.064, 7.088, 24.231], [8.748, 6.574, 19.167], [7.435, 3.594, 22.764], [4.239, -0.188, 17.96], [4.77, 1.841, 23.868], [5.12, 8.343, 18.539], [6.024, 1.848, 22.285], [0.537, 2.183, 17.463], [0.814, 7.093, 24.245], [6.025, 8.837, 22.278], [2.186, 3.591, 22.763], [2.187, 0.09, 22.764], [1.089, 3.22, 13.829], [7.973, 8.201, 15.562], [6.312, 0.07, 18.32], [3.018, 3.7, 17.106], [6.246, 6.392, 16.275], [4.83, 1.448, 16.722], [9.461, 4.098, 16.79], [7.374, 2.713, 15.089], [1.893, 0.199, 20.711], [3.921, 0.183, 14.226], [9.264, 6.453, 11.672], [1.846, 7.074, 14.732], [9.451, 6.863, 17.341], [9.87, 1.893, 19.883], [-0.06, -0.048, 13.861], [10.383, 4.028, 11.709], [2.995, 9.903, 16.428]]}, "notes_on_the_results": {"known_limit": "Where our DFT code holds a lanthanide's 4f shell in the core, it uses pslibrary's PAW files with an added f projector. That projector was set by agreement with VASP, so a repeat in VASP isn't wholly independent. "}, "run_times": ["melt and quench of 2 cells with the learned potential PET-MAD, 64 runs (161 atoms): 2,037 to 5,938 s each on 4 vCPUs (AMD EPYC, Intel Xeon).", "r²SCAN relaxation in our DFT code, 127 runs (161 atoms): 320 to 2,757 s each on 16 vCPUs (AMD EPYC, Intel Xeon).", "HSE06 single point in our DFT code, 4 runs (161 atoms): 553 to 1,303 s each on 16 vCPUs (AMD EPYC, Intel Xeon)."]}